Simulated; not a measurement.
{"property": "adsorption energy", "adsorbate": "WCl5", "adsorbate_name": "tungsten pentachloride", "adsorbate_formula": "Cl5W", "surface": "dried amorphous SiO₂, with strained, exposed Si and 1.4 free OH per nm²", "series": ["Adsorption of compounds of W on dried amorphous SiO₂, with strained, exposed Si and 1.4 free OH per nm², changing the ligands", "Adsorption of the compounds MCl5 on dried amorphous SiO₂, with strained, exposed Si and 1.4 free OH per nm², changing the central atom M", "Adsorption of WCl5 on amorphous SiO₂, changing how the surface is ended"], "definition": "The energy of the slab with one adsorbate, less those of the relaxed clean slab and the free adsorbate, so that a negative one means binding. It has no zero-point, thermal or spin–orbit term.", "method": "Plane-wave PAW DFT, with a dipole correction and Gaussian smearing of 0.01 eV, extrapolated to none. r²SCAN+rVV10 relaxed the slabs at a cutoff of 570 eV with the Γ point. rev-vdW-DF2, RPBE-D3, HSE06-D3 and ωB97M-V are self-consistent single points on those structures, at 510 eV (570 for ωB97M-V). D3 is the dftd3 library's, with zero damping for RPBE and Becke–Johnson damping for HSE06. The free adsorbate is in a box, at Γ. The DFT code's cutoffs are the middle of a smooth edge, and its single points have its search for lower electronic states. Its runs with the adsorbate are spin-polarised, with the total moment held.", "slab": "The slab was cut from a glass that the learned potential PET-MAD-S 1.6 quenched from the melt, and that r²SCAN+rVV10 relaxed to zero stress. Its lower part is held, and the cut bonds there are capped with H or OH. That potential chose which silanols to condense, and annealed the top, and r²SCAN+rVV10 then chose among several forms. Its cell has 58 O, 29 Si and 8 H, and one adsorbate on one side, which is 0.69 per nm².", "search": "The learned potential PET-MAD with D3 and another learned potential proposed poses from 208 starts and 48 further moves. DFT took a few steps in 13 trials, and went on to relax 4. The search was for the whole molecule, and didn't look for its reactions, whose products may lie much lower. Starts were put in contact, so a barrier may lie between the gas and a structure here.", "known_errors": "Against 14 measured energies of small molecules on hydroxylated silica, r²SCAN+rVV10 failed our check. It missed them by 0.51 eV on average (95% of their mean), mostly binding too strongly, and changes between like cases by 0.30 eV (326%). The other methods' errors in the energies were 83% in rev-vdW-DF2, 78% in RPBE-D3, 101% in HSE06-D3 and 93% in ωB97M-V. All but one of those cases set a powder against the best site of a small patch of glass, which has deep hollows and strained Si. They leave out additions across a Si–O bond, by a rule made after the first results. On quartz, the one crystal, r²SCAN+rVV10's error was 5%. None of those adsorbates had Cl or W. In 76 adsorptions of molecules on silicon and, less often, its oxide and nitride, mostly weak ones, the mean differences from our values corrected to CCSD(T) were 8% (0.05 eV) for r²SCAN+rVV10, 10% for rev-vdW-DF2, 12% for ωB97M-V, 15% for RPBE-D3 and 17% for HSE06-D3. In 70 random cases, two searches that were at least as thorough as this one differed by over 0.05 eV in five (by up to 1.2 eV, or about 50%), and in a sixth only one of them found a minimum with the molecule whole. So a lower structure is missed in a few per cent or more. In 25 cases, 1.3 to 2 times the area moved the energy by 0.02 eV on average (1%), and 0.19 at most. In 27 cases on nine crystalline faces, a slab half as thick again moved it by 0.01 eV on average (1%) and 0.08 at most, but on rutile TiO₂(110) the thickness moved it by up to 0.3 eV (12%). ", "notes": ["This is one patch of 1.5 nm² of one glass, whose sites differ from each other and from other patches'. It has strained small rings, and hollows about 5 Å deep. Its two silanols are a vicinal pair, with no hydrogen bond. One top Si is strongly flattened, and may be unusually reactive.", "The energies here count from a higher, metastable form."], "adsorption_energy_eV": {"r²SCAN+rVV10": -1.34, "rev-vdW-DF2": -0.9, "RPBE-D3": -0.84, "HSE06-D3": -1.48, "ωB97M-V": -1.44}, "lower_product_from_another_start": {"about": "So in r²SCAN+rVV10 the whole adsorbate is at best metastable. The barrier to this wasn't calculated and may be high, and other products may lie lower.", "binding": "Its W is bonded to 1 O of the surface; 1 of its Cl is bonded to 1 Si of the surface. It has gone into one of the slab's bonds. Within the slab 1 Si–O bond opened."}, "in_r²SCAN+rVV10": {"geometry": {"about": "A bond here is a distance within 0.4 Å of the sum of two covalent radii, or 0.3 Å with H.", "binding": "Its W is bonded to 1 O of the surface. It accepts 1 hydrogen bond. Within the slab 1 Si–O bond opened and 1 Si–O bond formed.", "bonds_to_the_surface": {"adsorbate W (which had bonds to 5 Cl) to surface O (which had bonds to 2 Si)": {"ang": [1.93], "bond_index_ICOBI": [0.78]}}, "hydrogen_bonds_ang": [{"surface O–H···Cl": 2.08}], "height_of_its_lowest_Cl_over_the_outermost_O_ang": -0.84, "its_most_changed_bonds_free_and_adsorbed_ang": {"W–Cl": [[2.234, 2.386], [2.309, 2.399], [2.237, 2.316], [2.225, 2.267]]}, "largest_move_in_the_slab_but_for_H_ang": {"O": 1.07}, "shortest_distance_to_its_periodic_images_ang": 8.6}, "parts_of_the_energy_eV": {"straining_the_slab": 2.2, "straining_the_adsorbate": 0.98, "joining_the_two_in_those_shapes": -4.52}, "rVV10's_term_within_the_whole_eV": -0.59, "bader_charges_e": {"net_on_the_adsorbate's_atoms": -0.26, "at_its_closest_bonds_before_and_after": {"adsorbate W (which had bonds to 5 Cl)": [2.25, 2.45], "surface O (which had bonds to 2 Si)": [-1.66, -1.43]}}, "dipole_of_the_free_adsorbate_debye": 0.58, "shift_of_the_vacuum_level_on_adsorption_eV": 1.55, "moments_muB": {"free_adsorbate": 1.0, "clean_slab": 0.0, "slab_with_the_adsorbate": 1.0, "of_which_on_the_adsorbate_by_hirshfeld": 0.98}, "vibrations": {"about": "Harmonic and unscaled. The slab is fixed but for atoms bonded to the adsorbate (unless 6.5 or more times as heavy as their partner), so some modes are partly the slab's. The zero-point change is with all of it fixed. The adsorbed list has only modes with over 12% of their kinetic energy on the adsorbate, so it may lack the W–O stretching against the surface, in which mostly the slab's lighter atom moves. Modes against the surface are rough, and those under 100 cm⁻¹ aren't listed.", "free_per_cm": [420, 410, 390, 362, 335, 188, 169, 166, 143, 108], "adsorbed_per_cm": [386, 351, 340, 328, 302, 286, 198, 177, 174, 170, 164, 140, 120, 107], "change_of_zero_point_energy_on_adsorption_eV": 0.03}, "other_relaxed_structures": [{"binding": "No atom of it is within bonding distance of the surface. It accepts 1 hydrogen bond.", "energy_from_the_same_zero_eV": -0.71}], "structure": {"about": "In Å, from the slab's nearest atom, with z along the outward normal.", "cell_ang": [[12.048, 0.0, 0.0], [-0.184, 12.041, 0.0], [0.0, 0.0, 31.0]], "adsorbate": ["W 0.61 -1.01 1.52", "Cl 2.52 0.29 1.82", "Cl 1.20 -2.41 3.20", "Cl -1.36 -2.34 1.22", "Cl -0.59 0.42 2.89", "Cl 1.78 -2.32 -0.08"], "nearest_atoms_of_the_slab": ["O 0.00 0.00 0.00", "H -0.20 -4.01 0.77", "O 0.06 -4.94 0.76", "O -2.66 0.13 -0.08", "O 2.69 -5.30 0.09", "O 1.33 2.34 -0.25", "O 3.03 0.32 -1.32", "O 0.95 -0.85 -2.85", "O 1.90 -3.24 -3.21", "Si -1.28 0.83 -0.51", "O 4.91 -3.48 0.32", "Si 1.12 -5.64 -0.20", "Si 2.28 1.72 -1.34", "O -0.65 -3.25 -2.42", "O -1.18 2.40 -0.01", "Si -3.71 -0.76 -0.93", "O 0.88 -5.32 -1.81", "O -2.86 -1.70 -1.97", "Si 0.60 -4.18 -2.91", "Si 4.26 -4.95 -0.10", "O 5.07 -1.57 -1.39", "Si 2.04 -1.73 -3.70", "Si 4.23 -0.46 -2.16", "O -4.79 -1.67 -0.09"]}}, "orbital_levels_from_the_vacuum_eV": {"about": "A thin slab's edges differ from a thick crystal's, and may be those of either face. An empty level within 1.2 eV of the vacuum is left out.", "r²SCAN+rVV10": {"clean_slab_over_the_whole_zone": {"highest_filled": -8.0, "lowest_empty": -2.19}, "free_adsorbate": {"highest_filled": -5.87, "lowest_empty": -5.34}, "with_the_adsorbate_on_the_mesh": {"highest_filled": -5.81, "lowest_empty": -5.05, "shares_of_those_on_the_adsorbate": [0.97, 0.89]}}, "HSE06": {"clean_slab_over_the_whole_zone": {"highest_filled": -8.93, "lowest_empty": -2.01}, "free_adsorbate": {"highest_filled": -6.64, "lowest_empty": -5.09}, "with_the_adsorbate_on_the_mesh": {"highest_filled": -6.57, "lowest_empty": -4.75, "shares_of_those_on_the_adsorbate": [0.97, 0.89]}}}, "runs_below": "They are those on the slab with its adsorbate, and any that ran out of memory. The references' had like inputs, and are left out with their warnings. The first steps were stopped after six on purpose, which the DFT code can call a failure.", "run_times": ["relaxations with a learned potential, and not DFT (101 atoms): 33 s on one shared H100.", "search for poses with the learned potential PET-MAD-S 1.6.0 and D3 (101 atoms): 926 s on 16 vCPUs (Intel Xeon).", "r²SCAN+rVV10 first steps from several poses in the DFT code, 4 runs (101 atoms): 298 to 1,416 s each on 8 vCPUs (AMD EPYC, Intel Xeon).", "r²SCAN+rVV10 relaxation, 3 runs (101 atoms): 53 to 154 s each on 8 vCPUs (AMD EPYC).", "r²SCAN+rVV10 forces at displaced structures, for vibrations, in the DFT code (101 atoms): 2,904 s on 8 vCPUs (AMD EPYC).", "r²SCAN+rVV10 single point, 3 runs (101 atoms): 199 to 416 s each on 8 vCPUs (AMD EPYC, Intel Xeon).", "rev-vdW-DF2 and RPBE single points, 2 runs (101 atoms): 268 to 359 s each on 8 vCPUs (Intel Xeon).", "HSE06 single point, 2 runs (101 atoms): 1,177 to 1,281 s each on 8 vCPUs (AMD EPYC).", "run in the DFT code that needed more memory, 2 runs: 847 to 1,088 s each on 8 vCPUs (Intel Xeon).", "run in the DFT code that needed more memory, 2 runs: 1,829 to 1,902 s each on 16 vCPUs (AMD EPYC).", "ωB97M-V single point, 2 runs (101 atoms): 1,574 to 1,849 s each on 32 vCPUs (Intel Xeon)."]}